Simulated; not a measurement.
{"formula": "EuGeBr4", "space_group": "C2", "property": "Mössbauer parameters", "of": {"nucleus": "151Eu"}, "method": {"name": "r²SCAN+rVV10", "program": "dft", "known_error": "In our tests its isomer shifts missed 26 measured ones by 1.3 mm/s on average, of a range of 14."}, "notes": ["The parameters are for atoms at rest. Velocities are for the γ ray of 21.54 keV. The coupling is eQVzz, for the ground level's tabulated quadrupole moment Q of +903 mb (Stone, IAEA, INDC(NDS)-0833, 2021).", "The isomer shift is against EuF₃, from the density at the nucleus by a straight line that is fitted to the measured shifts of 26 sites. It spreads the shifts of Eu(II) about half as widely again as they are measured. For Eu(III) it has held only in oxides and a fluoride. Beside Cl and Br, r²SCAN left that ion partly divalent, and its shift 4 mm/s too low. We haven't compared this nucleus's calculated couplings with measured ones.", "Spin–orbit coupling is left out, which can move the gradients at and beside Eu. In our tests it moved some heavy elements' by next to nothing, and Bi's in Bi₂Se₃ by over half.", "The gradients are those of the magnetic state, whose order, uneven filling of the orbitals or slight distortion can give a site a gradient or an asymmetry that the structure's symmetry forbids.", "The remaining notes are on the crystal's structure and ground state.", "r²SCAN can make the volume of a compound of divalent Eu 5% too small.", "Going by its formulas, the lowest mixture of competing phases holds more trivalent Eu than the crystal does. r²SCAN binds that ion too weakly, and so puts the crystal too low against that mixture, by up to about 50 meV per atom.", "r²SCAN puts europium's filled 4f states too high, so the real gap may be much wider than r²SCAN's.", "r²SCAN+rVV10 can choose the wrong magnetic order, or give one to a crystal that really has none."], "caution": "The crystal's structure or ground state is in some doubt; see the notes after the results.", "values": {"sites": {"Eu": {"isomer_shift_mm_per_s": -13.4, "quadrupole_coupling_mm_per_s": 7.68, "Vzz_1e21_V_per_m2": 6.11, "asymmetry": 0.17, "Vzz_axis": "at 68° to its shortest bond (to Br)"}}}, "structure": {"cell": {"a": 14.256, "b": 4.373, "c": 7.292, "beta": 119.72}, "sites": [["Eu", "2a", 0, 0, 0], ["Ge", "2b", 0, 0.5412, 0.5], ["Br", "4c", 0.1276, 0.5023, 0.9445], ["Br", "4c", 0.1288, 0.9344, 0.4758]], "relaxed_in": "r²SCAN+rVV10", "starting_structure": "a calculated one from the Alexandria database"}, "ground_state": {"method": "r²SCAN+rVV10", "program": "dft", "energy_above_hull_meV_per_atom": 48, "magnetic_order": "ferromagnetic", "kind_of_order_is_decided_in_this_method": false}, "notes_on_the_results": {"notes": ["No hyperfine field is given, since in our tests at Eu and Gd its contact part was 3 to 8 times the whole measured field.", "The remaining notes are on the crystal's structure and ground state.", "The magnetic order is undecided, since the lowest states are too close to rank with confidence."]}, "run_times": {"this_property": ["r²SCAN+rVV10 single point with electric field gradients (6 atoms, 200 k-points, spin-polarised): 36 s on 16 vCPUs (Intel Xeon)."]}}